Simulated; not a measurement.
{"formula": "Ag3Sc(AsO4)2", "space_group": "C2/m", "property": "band gap", "method": {"name": "HSE06, without phonons or spin–orbit coupling, but for the values that name the coupling", "program": "dft", "known_error": "In our tests on 80 compounds of Cu or Ag, HSE06 missed the measured gap by 0.35 eV on average, and was usually too narrow."}, "notes": ["Coordinates of k are in the reciprocal axes of the conventional cell."], "structure": {"cell": {"a": 9.068, "b": 5.736, "c": 7.207, "beta": 94.28}, "sites": [["Ag", "2a", 0, 0, 0], ["Ag", "4i", 0.3265, 0, 0.8006], ["Sc", "2c", 0, 0, 0.5], ["As", "4i", 0.3407, 0, 0.2904], ["O", "4i", 0.2281, 0, 0.4659], ["O", "4i", 0.2403, 0, 0.0852], ["O", "8j", 0.0442, 0.2647, 0.7003]], "relaxed_in": "r²SCAN", "starting_structure": "a calculated one, made by putting other elements into a structure from the Materials Project or the Crystallography Open Database and relaxing it with the learned potential PET-OMat"}, "values": {"band_gap_eV": 2.64, "gap_type": "indirect", "valence_top_at": "zone-boundary point k = (0.5, 0.5, −0.5)", "conduction_bottom_at": "Γ", "least_direct_gap_eV": 2.84, "least_direct_gap_at": "Γ", "band_gap_with_spin_orbit_eV": 2.61}, "ground_state": {"method": "r²SCAN", "program": "dft", "energy_above_hull_meV_per_atom": 17, "band_gap_eV": 1.43, "magnetic_order": "none"}, "notes_on_the_results": {"notes": ["The gap with spin–orbit coupling is HSE06's, less the 0.03 eV that the coupling takes from the gap in r²SCAN on this structure."]}, "run_times": {"this_property": ["HSE06 single point with band energies (14 atoms, 75 k-points, bands at 5 k-points): 34 s on 16 vCPUs (AMD EPYC).", "r²SCAN+SOC single point with band energies (14 atoms, 48 k-points, with a search for the band edges over many further k-points): 11 s on 16 vCPUs (AMD EPYC).", "Together these used 12 vCPU-minutes.", "Of these, the runs added for a study of the band edges with spin–orbit coupling (methods run: r²SCAN+SOC) used 2.9 vCPU-minutes.", "A calculation may also rest on runs that weren't added for it."]}}